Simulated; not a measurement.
{"material": "amorphous Hf₀.₈Al₀.₂O₁.₃₈N₀.₃₅ on monolayer WSe₂", "family": "amorphous insulators on monolayer channels", "design": {"channel": "WSe2", "host": "Hf", "guest": "Al", "share": 0.2, "nitrogen": 0.2}, "what": "one periodic stack of amorphous Hf₀.₈Al₀.₂O₁.₃₈N₀.₃₅ and monolayer WSe₂, with two interfaces", "formula": "Al9Hf37W12H8N17O66Se24", "method": "A stack is periodic, with one perfect trigonal prismatic sheet of 12 formula units between the two faces of a film of the insulator. The film was melted and quenched alone by the learned potential PET-MAD, with every mass set to 25 u, and four hydrogens on each face, which extra anions balance (two H₂O in an oxide). Restraints kept it within 21 Å, the anions apart, and each hydrogen on an anion near its face. That potential, with D3's dispersion, laid the sheet on the film and set the stack's height. Then r²SCAN+rVV10 relaxed its atoms for up to about eight steps at Γ, and r²SCAN at one other k-point lined up the sheet and the film's middle by the potentials at their atoms. The insulator's edges are medians over 6 cells of the glass alone, which PET-MAD quenched and r²SCAN relaxed. They are from PBE0 with 1/ε∞ of exact exchange, in one snapshot of PET-MAD's zero-point and 300 K vibrations. The sheet is cut from the 2H crystal, as r²SCAN+rVV10 relaxes that. Its edges are the free sheet's in HSE06, each moved as spin–orbit coupling moves r²SCAN's. The code is our DFT code, but for the crystal, the spin–orbit shifts and the glass's ε∞, which are VASP's.", "check_against_measurements": {"summary": "This method failed its check, against 20 barriers for holes by photoemission on MoS₂ and WS₂ of one or more layers. A change of insulator was 1.31 eV off (root mean square), where 0.5 was allowed and predicting no change gives 1.28. The values were 1.0 eV off, and the worst, one each of TiO₂ and ZnO, 2.5 eV. Three changes of channel on silica were 0.95 eV off, against 0.57. Six conduction edges by internal photoemission were from 0.4 eV too low to 1.4 eV too high. These figures are from before hydrogen was tethered to the anions in the melt. The channel's gap, which the barrier for electrons subtracts, is unchecked, as are the density, the permittivity and the bonds.", "properties": {}}, "caveats": ["The barriers rest on the dipoles of the film's faces, which the potential and the assumed amount of hydrogen set, and the standard errors leave that out. The potential feels no long-range field, and nothing keeps a film unpolarised. So a stack's barriers are for the film's middle, between faces whose own can differ by 2 eV. An insulator that is grown on a sheet may meet it quite differently, and its screening of the sheet's gap isn't included.", "A stack has a gap if r²SCAN gives it over 0.3 eV at its one k-point. The others are averaged in, and the mean is unsound if they are the majority.", "By our own rule, a cell is partly crystallised if its cations' strongest Bragg peak is over half a perfect crystal's. Glassy ones have 0.15 to 0.4 of it, and some lie between.", "The hybrid's gaps of these glasses can miss those of real films by about 2 eV either way. Silica's is 9.9 eV against a measured 8.9 (Afanas'ev and Stesmans, 2000).", "The quick quench leaves defects in some films, such as molecules of water, or silicon with under four anions."], "this_stack": {"electron_barrier_ev": 1.585, "hole_barrier_ev": 1.526, "r2scan_gap_at_one_k_point_ev": 2.197}, "mean_of_all_stacks": {"electron_barrier_ev": 1.366, "hole_barrier_ev": 1.744, "percent_with_a_gap": 100.0}, "partly_crystallised": false, "strongest_bragg_peak_of_the_cations": 0.201, "closest_pair_across_without_hydrogen": {"atoms": "Se–O", "angstrom": 3.06}, "hydrogens_on_no_anion": 0, "oxygens_with_two_or_more_hydrogens": 0, "quench_ps": 14.4, "structure_from_learned_potential": {"lattice_angstrom": [[11.424, 0.0, 0.0], [-5.712, 9.894, 0.0], [0.0, 0.0, 25.849]], "sites_fractional": [["W", 0.1585, 0.6593, 0.0691], ["Se", 0.8247, 0.3258, 0.0074], ["Se", 0.8248, 0.3259, 0.1342], ["W", 0.3252, 0.9945, 0.0685], ["Se", 0.9915, 0.6593, 0.0055], ["Se", 0.9934, 0.6605, 0.1341], ["W", 0.1585, 0.1592, 0.0697], ["Se", 0.8254, 0.8261, 0.0053], ["Se", 0.8255, 0.8261, 0.1343], ["W", 0.326, 0.4925, 0.0695], ["Se", 0.9919, 0.1593, 0.0054], ["Se", 0.9922, 0.159, 0.1344], ["W", 0.494, 0.8265, 0.0689], ["Se", 0.1585, 0.492, 0.0054], ["Se", 0.1592, 0.4928, 0.1334], ["W", 0.4915, 0.3259, 0.0696], ["Se", 0.1575, 0.9928, 0.0047], ["Se", 0.1592, 0.993, 0.1338], ["W", 0.6588, 0.6596, 0.0698], ["Se", 0.3253, 0.3257, 0.0051], ["Se", 0.3249, 0.3257, 0.1342], ["W", 0.8254, 0.9926, 0.0699], ["Se", 0.4927, 0.6589, 0.0049], ["Se", 0.492, 0.6599, 0.1338], ["W", 0.6567, 0.1579, 0.07], ["Se", 0.3257, 0.8259, 0.0047], ["Se", 0.3276, 0.8287, 0.1316], ["W", 0.8252, 0.4943, 0.0703], ["Se", 0.4929, 0.1605, 0.0047], ["Se", 0.4901, 0.1587, 0.1335], ["W", 0.992, 0.8265, 0.0697], ["Se", 0.6593, 0.4931, 0.0054], ["Se", 0.6576, 0.4926, 0.1342], ["W", 0.9928, 0.3253, 0.0701], ["Se", 0.66, 0.9936, 0.0051], ["Se", 0.6583, 0.9922, 0.1342], ["O", 0.7908, 0.4145, 0.7011], ["Hf", 0.0894, 0.1494, 0.5318], ["O", 0.7418, 0.7727, 0.6224], ["O", 0.9722, 0.7306, 0.4904], ["O", 0.5319, 0.2784, 0.6313], ["O", 0.0934, 0.2085, 0.7423], ["N", 0.245, 0.5289, 0.7347], ["Hf", 0.6298, 0.7924, 0.4553], ["Al", 0.9239, 0.8795, 0.6256], ["Hf", 0.2472, 0.9242, 0.6848], ["O", 0.2592, 0.0551, 0.7503], ["Hf", 0.9267, 0.582, 0.6582], ["Al", 0.7093, 0.4744, 0.7484], ["O", 0.2206, 0.8883, 0.3238], ["N", 0.5234, 0.844, 0.511], ["Hf", 0.0961, 0.4415, 0.3731], ["O", 0.6272, 0.679, 0.5134], ["O", 0.2407, 0.1743, 0.5847], ["O", 0.243, 0.3253, 0.5017], ["O", 0.1142, 0.6467, 0.8017], ["Hf", 0.4543, 0.5356, 0.3709], ["O", 0.7465, 0.2521, 0.6157], ["O", 0.4027, 0.3809, 0.2995], ["N", 0.0526, 0.9746, 0.678], ["Hf", 0.872, 0.5348, 0.334], ["Hf", 0.0711, 0.9432, 0.3212], ["Hf", 0.756, 0.2102, 0.381], ["Hf", 0.3741, 0.5615, 0.6747], ["O", 0.8571, 0.5299, 0.7917], ["O", 0.4552, 0.0363, 0.6754], ["O", 0.4495, 0.1408, 0.3433], ["O", 0.7442, 0.4774, 0.2615], ["Hf", 0.7265, 0.7613, 0.7672], ["N", 0.0498, 0.091, 0.4572], ["O", 0.687, 0.7866, 0.8375], ["O", 0.2789, 0.8681, 0.5112], ["O", 0.9373, 0.4379, 0.8954], ["Al", 0.3771, 0.2413, 0.7431], ["N", 0.4011, 0.8791, 0.4121], ["Al", 0.0142, 0.8961, 0.4627], ["O", 0.863, 0.6172, 0.4014], ["Hf", 0.1234, 0.1903, 0.6534], ["Hf", 0.2491, 0.733, 0.3039], ["N", 0.5358, 0.1467, 0.5327], ["O", 0.6284, 0.1954, 0.4346], ["Al", 0.9951, 0.6915, 0.772], ["Hf", 0.4129, 0.3571, 0.6127], ["Hf", 0.4398, 0.5021, 0.5055], ["O", 0.3093, 0.2391, 0.6809], ["Hf", 0.5683, 0.7671, 0.5793], ["O", 0.6612, 0.9562, 0.6188], ["O", 0.9518, 0.8162, 0.7843], ["O", 0.9469, 0.2292, 0.3778], ["O", 0.3549, 0.6571, 0.3395], ["O", 0.7695, 0.4234, 0.4992], ["Hf", 0.8745, 0.1504, 0.7366], ["O", 0.5894, 0.7786, 0.7257], ["O", 0.4289, 0.627, 0.4438], ["O", 0.1266, 0.0891, 0.2683], ["Hf", 0.626, 0.2225, 0.6833], ["N", 0.6995, 0.9996, 0.42], ["O", 0.136, 0.3984, 0.8298], ["O", 0.7485, 0.5209, 0.6119], ["Hf", 0.6062, 0.0422, 0.4873], ["N", 0.9205, 0.7289, 0.3054], ["O", 0.3066, 0.58, 0.5306], ["Hf", 0.0569, 0.0033, 0.7524], ["O", 0.2009, 0.6656, 0.2338], ["N", 0.9006, 0.9411, 0.3444], ["N", 0.2383, 0.4002, 0.6292], ["Hf", 0.1453, 0.4711, 0.577], ["O", 0.5451, 0.2044, 0.251], ["O", 0.6244, 0.5486, 0.785], ["Hf", 0.5341, 0.8746, 0.3585], ["O", 0.207, 0.1308, 0.3626], ["O", 0.8338, 0.8394, 0.4413], ["O", 0.9697, 0.7538, 0.6111], ["O", 0.3425, 0.8268, 0.7253], ["N", 0.3426, 0.1292, 0.4594], ["O", 0.5175, 0.5016, 0.6758], ["O", 0.348, 0.3479, 0.7826], ["O", 0.0184, 0.2773, 0.5592], ["O", 0.9083, 0.4156, 0.4014], ["Hf", 0.0977, 0.7756, 0.5526], ["O", 0.0604, 0.5653, 0.3241], ["Hf", 0.315, 0.7231, 0.4749], ["O", 0.7144, 0.3381, 0.341], ["O", 0.9462, 0.1984, 0.6643], ["N", 0.6102, 0.7448, 0.3743], ["Hf", 0.9747, 0.4521, 0.8237], ["O", 0.0831, 0.5985, 0.5252], ["Hf", 0.5237, 0.8908, 0.6856], ["O", 0.1062, 0.8961, 0.407], ["Hf", 0.8225, 0.1321, 0.5964], ["O", 0.4404, 0.8949, 0.2895], ["N", 0.4232, 0.732, 0.635], ["O", 0.7787, 0.6379, 0.7072], ["Al", 0.2068, 0.6653, 0.7415], ["O", 0.149, 0.5859, 0.4303], ["N", 0.0829, 0.7164, 0.7087], ["N", 0.4663, 0.4124, 0.4319], ["O", 0.6515, 0.0728, 0.3256], ["Al", 0.5119, 0.0735, 0.2932], ["O", 0.1046, 0.3657, 0.2921], ["Hf", 0.5611, 0.3415, 0.3016], ["Hf", 0.5366, 0.2946, 0.4662], ["O", 0.4879, 0.5549, 0.5873], ["Hf", 0.2072, 0.2621, 0.3074], ["O", 0.9561, 0.0363, 0.5937], ["O", 0.885, 0.2832, 0.7856], ["O", 0.7784, 0.1055, 0.5227], ["O", 0.0448, 0.5324, 0.6223], ["O", 0.104, 0.9599, 0.5262], ["Hf", 0.8967, 0.0423, 0.4052], ["Hf", 0.3327, 0.0633, 0.5397], ["N", 0.4993, 0.3612, 0.5371], ["Hf", 0.2515, 0.246, 0.4296], ["N", 0.2376, 0.3805, 0.3789], ["Hf", 0.3121, 0.9963, 0.395], ["O", 0.6359, 0.5387, 0.3409], ["O", 0.5557, 0.2988, 0.7422], ["Al", 0.2162, 0.3802, 0.7717], ["O", 0.6872, 0.089, 0.7123], ["Hf", 0.6655, 0.3439, 0.5681], ["Al", 0.6803, 0.607, 0.6475], ["Hf", 0.9428, 0.5517, 0.4621], ["O", 0.2444, 0.9237, 0.6064], ["Hf", 0.7879, 0.738, 0.3661], ["O", 0.8583, 0.9755, 0.7592], ["H", 0.7596, 0.4244, 0.2362], ["H", 0.2572, 0.7129, 0.2045], ["H", 0.0954, 0.4086, 0.2615], ["H", 0.8789, 0.7158, 0.2694], ["H", 0.158, 0.3788, 0.8634], ["H", 0.5263, 0.4894, 0.7897], ["H", 0.8887, 0.3921, 0.9264], ["H", 0.6493, 0.7192, 0.8641]]}, "structure_after_r2scan": {"lattice_angstrom": [[11.424, 0.0, 0.0], [-5.712, 9.894, 0.0], [0.0, 0.0, 25.849]], "sites_fractional": [["W", 0.1174, 0.6446, 0.0713], ["Se", 0.7838, 0.3119, 0.0083], ["Se", 0.7843, 0.3115, 0.1363], ["W", 0.2847, 0.9809, 0.0705], ["Se", 0.951, 0.6453, 0.007], ["Se", 0.9527, 0.6461, 0.1367], ["W", 0.1174, 0.145, 0.0718], ["Se", 0.7846, 0.8122, 0.0074], ["Se", 0.7853, 0.8123, 0.1365], ["W", 0.2847, 0.4789, 0.0717], ["Se", 0.9512, 0.1451, 0.007], ["Se", 0.9517, 0.1455, 0.1368], ["W", 0.4527, 0.8127, 0.0711], ["Se", 0.1183, 0.4782, 0.0068], ["Se", 0.1172, 0.4778, 0.136], ["W", 0.4519, 0.312, 0.0717], ["Se", 0.1167, 0.979, 0.0066], ["Se", 0.1187, 0.979, 0.1362], ["W", 0.6179, 0.6453, 0.072], ["Se", 0.2847, 0.312, 0.0073], ["Se", 0.2846, 0.312, 0.1365], ["W", 0.7849, 0.9794, 0.072], ["Se", 0.4518, 0.6451, 0.007], ["Se", 0.4512, 0.646, 0.1363], ["W", 0.6162, 0.1442, 0.0719], ["Se", 0.2848, 0.8121, 0.0066], ["Se", 0.2855, 0.8153, 0.1341], ["W", 0.785, 0.4801, 0.0722], ["Se", 0.4522, 0.1467, 0.0064], ["Se", 0.4497, 0.1446, 0.1362], ["W", 0.9519, 0.812, 0.0717], ["Se", 0.6186, 0.4794, 0.0073], ["Se", 0.6175, 0.4786, 0.1368], ["W", 0.952, 0.3116, 0.0717], ["Se", 0.6189, 0.9794, 0.0069], ["Se", 0.6175, 0.9786, 0.1366], ["O", 0.7962, 0.4184, 0.6987], ["Hf", 0.0995, 0.1539, 0.5314], ["O", 0.7525, 0.7817, 0.6226], ["O", 0.9875, 0.7337, 0.4899], ["O", 0.5426, 0.2794, 0.6297], ["O", 0.0979, 0.2103, 0.7432], ["N", 0.2519, 0.5323, 0.7344], ["Hf", 0.6413, 0.7959, 0.4554], ["Al", 0.9335, 0.8834, 0.6258], ["Hf", 0.2523, 0.9301, 0.6849], ["O", 0.2657, 0.0584, 0.7516], ["Hf", 0.9334, 0.5876, 0.657], ["Al", 0.7126, 0.477, 0.7455], ["O", 0.2315, 0.8921, 0.323], ["N", 0.5363, 0.8516, 0.5095], ["Hf", 0.1075, 0.4429, 0.3718], ["O", 0.6349, 0.6825, 0.5141], ["O", 0.2517, 0.1808, 0.5837], ["O", 0.253, 0.3302, 0.5011], ["O", 0.1183, 0.6477, 0.8013], ["Hf", 0.4659, 0.539, 0.3698], ["O", 0.7577, 0.2557, 0.6154], ["O", 0.4137, 0.3837, 0.2986], ["N", 0.0636, 0.9787, 0.6781], ["Hf", 0.8846, 0.538, 0.3326], ["Hf", 0.0837, 0.9481, 0.3187], ["Hf", 0.7679, 0.2143, 0.3805], ["Hf", 0.3966, 0.5731, 0.6797], ["O", 0.8608, 0.5307, 0.7893], ["O", 0.4613, 0.0393, 0.6753], ["O", 0.4605, 0.1444, 0.3426], ["O", 0.7566, 0.4793, 0.2605], ["Hf", 0.7331, 0.7617, 0.7621], ["N", 0.0615, 0.0946, 0.4568], ["O", 0.6905, 0.7896, 0.8319], ["O", 0.2934, 0.8755, 0.511], ["O", 0.9303, 0.4389, 0.8947], ["Al", 0.3841, 0.2439, 0.7426], ["N", 0.4099, 0.8787, 0.41], ["Al", 0.0266, 0.8996, 0.4628], ["O", 0.8792, 0.6205, 0.4005], ["Hf", 0.1342, 0.1955, 0.6512], ["Hf", 0.2631, 0.7366, 0.3049], ["N", 0.5487, 0.1517, 0.5321], ["O", 0.6403, 0.199, 0.4343], ["Al", 0.9995, 0.6932, 0.7714], ["Hf", 0.4253, 0.3606, 0.6142], ["Hf", 0.4529, 0.5042, 0.5043], ["O", 0.3169, 0.234, 0.6798], ["Hf", 0.5716, 0.77, 0.5787], ["O", 0.6651, 0.9592, 0.6167], ["O", 0.9571, 0.8187, 0.7834], ["O", 0.9583, 0.2296, 0.3749], ["O", 0.3696, 0.6609, 0.3386], ["O", 0.7911, 0.4277, 0.4999], ["Hf", 0.8819, 0.1528, 0.7355], ["O", 0.5844, 0.7676, 0.722], ["O", 0.439, 0.6312, 0.4438], ["O", 0.1382, 0.0944, 0.267], ["Hf", 0.634, 0.2249, 0.6826], ["N", 0.7111, 0.0032, 0.4193], ["O", 0.1375, 0.3994, 0.8298], ["O", 0.7568, 0.5254, 0.61], ["Hf", 0.6248, 0.0511, 0.488], ["N", 0.9311, 0.7305, 0.3044], ["O", 0.3341, 0.5908, 0.5346], ["Hf", 0.0637, 0.007, 0.7526], ["O", 0.2201, 0.6567, 0.2357], ["N", 0.9118, 0.9411, 0.3441], ["N", 0.2581, 0.4083, 0.6317], ["Hf", 0.166, 0.4808, 0.5802], ["O", 0.5582, 0.2081, 0.25], ["O", 0.6325, 0.5514, 0.7841], ["Hf", 0.547, 0.8778, 0.3577], ["O", 0.2156, 0.133, 0.3616], ["O", 0.8459, 0.8427, 0.4417], ["O", 0.98, 0.7589, 0.61], ["O", 0.3479, 0.8291, 0.7246], ["N", 0.355, 0.135, 0.4587], ["O", 0.5273, 0.4953, 0.6798], ["O", 0.3534, 0.3516, 0.7808], ["O", 0.0378, 0.2854, 0.5638], ["O", 0.9213, 0.4165, 0.4014], ["Hf", 0.1114, 0.7801, 0.5526], ["O", 0.0739, 0.5711, 0.3243], ["Hf", 0.325, 0.724, 0.476], ["O", 0.7259, 0.3422, 0.3411], ["O", 0.9554, 0.2012, 0.6641], ["N", 0.6224, 0.7462, 0.3751], ["Hf", 0.9765, 0.4541, 0.8231], ["O", 0.1127, 0.6108, 0.5232], ["Hf", 0.5269, 0.8943, 0.6842], ["O", 0.1187, 0.8995, 0.4073], ["Hf", 0.8322, 0.1345, 0.5972], ["O", 0.4521, 0.8984, 0.2887], ["N", 0.4258, 0.732, 0.6346], ["O", 0.7838, 0.6421, 0.7047], ["Al", 0.2117, 0.6682, 0.741], ["O", 0.1623, 0.5879, 0.4291], ["N", 0.0889, 0.7204, 0.7083], ["N", 0.4768, 0.4175, 0.4318], ["O", 0.662, 0.0773, 0.3256], ["Al", 0.5233, 0.0769, 0.2925], ["O", 0.1213, 0.376, 0.2905], ["Hf", 0.5729, 0.3445, 0.3011], ["Hf", 0.547, 0.2982, 0.4649], ["O", 0.5205, 0.5657, 0.5942], ["Hf", 0.219, 0.2671, 0.3068], ["O", 0.967, 0.0403, 0.5939], ["O", 0.8926, 0.2879, 0.7836], ["O", 0.7989, 0.1144, 0.5223], ["O", 0.0547, 0.5415, 0.6202], ["O", 0.1148, 0.9637, 0.5259], ["Hf", 0.9089, 0.0453, 0.404], ["Hf", 0.346, 0.0674, 0.5396], ["N", 0.5143, 0.3692, 0.5362], ["Hf", 0.26, 0.2475, 0.4292], ["N", 0.2496, 0.3832, 0.3782], ["Hf", 0.3225, 0.9981, 0.3945], ["O", 0.6479, 0.5403, 0.3403], ["O", 0.5623, 0.2985, 0.7417], ["Al", 0.2193, 0.3815, 0.7715], ["O", 0.6947, 0.089, 0.7102], ["Hf", 0.6809, 0.3496, 0.567], ["Al", 0.679, 0.6087, 0.6421], ["Hf", 0.961, 0.5567, 0.4608], ["O", 0.2542, 0.9283, 0.6063], ["Hf", 0.8011, 0.7401, 0.3663], ["O", 0.8614, 0.9742, 0.7543], ["H", 0.7697, 0.4238, 0.2356], ["H", 0.2846, 0.6958, 0.2081], ["H", 0.1334, 0.4373, 0.2625], ["H", 0.8858, 0.7174, 0.269], ["H", 0.1863, 0.4181, 0.8619], ["H", 0.5352, 0.4944, 0.7904], ["H", 0.8685, 0.3838, 0.9213], ["H", 0.66, 0.7258, 0.8598]]}, "definitions": "The barrier for holes is the channel's valence edge less the insulator's, and that for electrons is the insulator's conduction edge less the channel's. By our own rule, the glass's valence edge passes over one filled level for every 20 anions, which in oxides usually puts it 0.2 to 0.7 eV under the highest, and with nitrogen can put it further. Its conduction edge passes over up to as many empty levels that are spread over fewer than ten atoms.", "run_times": ["r²SCAN and HSE06 on the channel in our DFT code, 2 runs (3 to 12 atoms): 24 to 45 s each on 16 vCPUs (AMD EPYC, Intel Xeon).", "melt, quench and vibrations of the glass with PET-MAD, 6 runs (109 atoms): 2,021 to 3,197 s each on 4 vCPUs (AMD EPYC).", "r²SCAN relaxation of the glass in our DFT code, 6 runs (109 atoms): 165 to 440 s each on 16 vCPUs (AMD EPYC).", "levels of the glass in our DFT code, once with HSE06 and twice with dielectric-dependent PBE0, 6 runs (109 atoms): 573 to 859 s each on 16 vCPUs (AMD EPYC, Intel Xeon).", "melt and quench of the film with PET-MAD, 16 runs (137 atoms): 1,731 to 6,063 s each on 4 vCPUs (AMD EPYC).", "relaxation of the sheet on the film with PET-MAD and D3, 16 runs (173 atoms): 442 to 648 s each on 4 vCPUs (AMD EPYC).", "r²SCAN+rVV10 relaxation of the stack in our DFT code, 16 runs (173 atoms): 139 to 261 s each on 16 vCPUs (AMD EPYC, Intel Xeon)."]}